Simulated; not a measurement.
{"formula": "Bi4MnTe7", "space_group": "C2/m", "property": "effective masses", "method": {"name": "r²SCAN+rVV10 without spin–orbit coupling or phonons, as the bare bands' conductivity masses, averaged over each edge's carriers at 300 K", "program": "The DFT code and BoltzTraP2 26.3.1", "known_error": "We have no test on magnets, whose masses depend strongly on the functional."}, "notes": ["A carrier's mass is the harmonic mean over directions.", "The distance to the next band is the least at one k-point, among the states within 0.1 eV of the edge.", "The moments are held in their order, which a real crystal may have lost at 300 K. Another order, even of nearly the same energy, can halve or double a heavy mass.", "The remaining notes are on the crystal's structure and ground state.", "A non-collinear magnetic order, of which none was calculated, may be lower.", "The ground state's band edges weren't searched for again with spin–orbit coupling, so its gap with that may be too wide. The ground state's two gaps alone don't show whether spin–orbit coupling has inverted the bands.", "Without spin–orbit coupling, the gap in r²SCAN+rVV10 of a compound of Pb, Bi or Po can be far wider than the real one, as it is in PbTe and Bi₂Te₃.", "With spin–orbit coupling a gap in r²SCAN+rVV10 is usually too narrow, unless the bands are inverted, so it needn't be nearer the real one than the gap without.", "r²SCAN+rVV10 can choose the wrong magnetic order, or give one to a crystal that really has none."], "caution": "Some of these results are doubtful; see the notes after them.", "structure": {"cell": {"a": 14.332, "b": 4.37, "c": 13.321, "beta": 105.26}, "sites": [["Bi", "4i", 0.1246, 0, 0.4314], ["Bi", "4i", 0.323, 0, 0.1575], ["Mn", "2a", 0, 0, 0], ["Te", "2d", 0, 0.5, 0.5], ["Te", "4i", 0.0244, 0, 0.7993], ["Te", "4i", 0.26, 0, 0.6491], ["Te", "4i", 0.3515, 0, 0.9464]], "relaxed_in": "r²SCAN+rVV10", "starting_structure": "a guess, made by putting other elements into another crystal's structure, and relaxing or resizing it with learned potentials"}, "values": {"electron_mass_mₑ": 0.21, "electron_masses_by_direction_mₑ": {"along b": 0.12, "at 8° from a": 0.23, "at 8° from the normal to the ab plane": 0.68}, "electron_density_of_states_mass_mₑ": 1.0, "effective_density_of_conduction_states_at_300_K_per_cm3": 2.6e+19, "distance_to_the_next_conduction_band_of_its_spin_eV": 0.0, "hole_mass_mₑ": 1.1, "hole_masses_by_direction_mₑ": {"along b": 0.86, "at 6° from the normal to the bc plane": 1.1, "at 6° from c": 1.5}, "hole_density_of_states_mass_mₑ": 3.4, "effective_density_of_valence_states_at_300_K_per_cm3": 1.6e+20, "distance_to_the_next_valence_band_of_its_spin_eV": 0.04}, "ground_state": {"method": "r²SCAN+rVV10", "program": "dft", "energy_above_hull_meV_per_atom": 40, "magnetic_order": "antiferromagnetic"}, "notes_on_the_results": {"notes": ["Spin–orbit coupling, which is left out, takes much of r²SCAN+rVV10's gap, so the real masses may be far from these, and even several times lighter.", "HSE06 puts a band edge in another valley, so the masses may differ from these.", "The magnetic cell is twice as large as the crystal's primitive cell. That folds the bands, so the next band can be the same one, brought from another wavevector."]}, "run_times": {"this_property": ["r²SCAN+rVV10 single point with band energies, 7 runs (24 atoms, 60 k-points, spin-polarised): from 25 s (bands at 2 k-points) to 7.6 min (bands at 320 k-points) on 16 vCPUs (AMD EPYC), summing to 24 min.", "BoltzTraP2, band interpolation and Boltzmann transport (24 atoms, 22 bands, 684 irreducible k-points): 40 s on 4 vCPUs (Intel Xeon).", "Together these used 6.5 vCPU-hours."]}}